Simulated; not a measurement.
{"formula": "NiO2", "space_group": "R-3m", "property": "Bader charges", "method": {"name": "r²SCAN+U+rVV10 (U = 2.4 eV on Ni), with Bader's analysis of the density", "program": "our DFT code", "known_error": "In our tests on over 100 crystals, our DFT code's and VASP's mean charges of an element differed by 0.01 e in the median, and by about 0.3 e at most, in perchlorates, where our DFT code's match a calculation with all the electrons."}, "notes": ["A Bader charge is not an oxidation state: in a salt it's usually smaller, and in an alloy it also counts how the atoms share the space.", "Our own script averages the atoms' charges, and gives any maximum of the density on a bond between two like atoms of a non-metal or metalloid to those atoms.", "The remaining notes are on the crystal's structure and ground state.", "In a compound of low-spin Fe, Co or Ni without moments, the gap in r²SCAN+U+rVV10 can be too wide as well as too narrow."], "structure": {"cell": {"a": 2.764, "c": 14.424}, "sites": [["Ni", "3a", 0, 0, 0], ["O", "6c", 0, 0, 0.399]], "relaxed_in": "r²SCAN+U+rVV10 (U = 2.4 eV on Ni)", "starting_structure": "a calculated one from the Alexandria database"}, "values": {"mean_charges_e": {"Ni": 1.54, "O": -0.77}, "mean_basin_volumes_Å3": {"Ni": 6.7, "O": 12.6}}, "ground_state": {"method": "r²SCAN+U+rVV10", "program": "our DFT code", "energy_above_hull_meV_per_atom": 173, "magnetic_order": "none"}, "notes_on_the_results": {"notes": ["The remaining notes are on the crystal's structure and ground state.", "Another structure of this formula, one from the Materials Project in space group R-3m too but with its atoms arranged differently, lies 17 meV per atom below the crystal."]}, "run_times": {"this_property": ["Our DFT code, r²SCAN+U+rVV10 single point with Bader charges (3 atoms, 1,323 k-points): 8 s on 4 vCPUs (AMD EPYC)."]}}